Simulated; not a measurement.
{"formula": "Ca6Bi2AsP", "space_group": "P2_1/c", "property": "point defect", "of": {"defect": "Bi vacancy"}, "method": {"name": "DD-RSH-CAM supercell at one k-point, with the atoms held where r²SCAN+rVV10 left them after a search in PBEsol, and corrected for its size", "program": "VASP 6.6.1, with our DFT code for the band gap and the permittivities, and pydefect 0.10.1 for the correction", "known_error": "Seven anion vacancies' levels were 0.2 eV from measured ones on average."}, "notes": ["Charges from +3 to −1 were calculated, in a supercell of 60 atoms whose images lie 10.9 Å apart. There, at one mean-value k-point, away from Γ, VASP relaxed eleven defect structures with PBEsol, and then, with r²SCAN+rVV10, the best at each charge that the defect held. A relaxation stops, often at its first step in the second functional, once it is predicted to gain under 4 meV more in the first or 8 meV in the second, and that gain is counted. One that runs out of steps may have up to 50 meV left. The size correction (after Kumagai and Oba) uses a static permittivity of 17 to 25 by axis.", "VASP then ran DD-RSH-CAM on four of the defect's structures and on the perfect cell, with the atoms held. Those are the states that were stable in r²SCAN or might become so, and the hybrid hasn't tested any other charge. The valence-band top is the perfect cell's highest level, moved by r²SCAN's step from its k-point to the true top, and the gap of 1.5 eV is DD-RSH-CAM's by our DFT code. These values leave out spin–orbit coupling, which narrows the ground state's gap by 0.28 eV. DD-RSH-CAM's share of exact exchange falls from 100% at short range to 12% at long range, which is the inverse of the crystal's electronic permittivity, and is half way between at 0.4 Å.", "A shallow level's depth isn't the hybrid's own, since the model takes its mass and permittivity from the study in r²SCAN.", "The remaining notes are on the crystal's structure and ground state.", "Without spin–orbit coupling, the gap in r²SCAN+rVV10 of a compound of Pb, Bi or Po can be far wider than the real one, as it is in PbTe and Bi₂Te₃.", "With spin–orbit coupling a gap in r²SCAN+rVV10 is usually too narrow, so it needn't be nearer the real one than the gap without."], "caution": "Some of these results are doubtful; see the notes after them.", "structure": {"cell": {"a": 7.514, "b": 7.875, "c": 13.065, "beta": 125.12}, "sites": [["Ca", "4e", 0.1447, 0.0444, 0.2525], ["Ca", "4e", 0.2504, 0.6944, 0.054], ["Ca", "4e", 0.3635, 0.1993, 0.0547], ["Bi", "4e", 0.2678, 0.0653, 0.7499], ["As", "2a", 0, 0, 0], ["P", "2d", 0.5, 0, 0.5]], "relaxed_in": "r²SCAN+rVV10", "starting_structure": "a calculated one from the Alexandria database"}, "values": {"host_band_gap_eV": 1.49, "stable_charges": [3, 2, 1, 0], "transition_levels": [{"charges": "+3/+2", "above_valence_band_eV": 0.5, "below_conduction_band_eV": 0.98}, {"charges": "+2/+1", "above_valence_band_eV": 0.78, "below_conduction_band_eV": 0.71}, {"charges": "+1/0", "above_valence_band_eV": 1.49, "below_conduction_band_eV": 0.0, "kind": "shallow donor"}]}, "ground_state": {"method": "r²SCAN+rVV10", "program": "our DFT code", "energy_above_hull_meV_per_atom": 6, "magnetic_order": "none"}, "notes_on_the_results": {"notes": ["As the Fermi level rises through the gap, the defect's charge goes from +3 to +2, then +1, then 0. (+3/+2) lies 0.50 eV above the valence-band top and 0.98 eV below the conduction-band bottom. (+2/+1) lies 0.78 eV above the valence-band top and 0.71 eV below the conduction-band bottom. (+1/0) is shallow: no deeper state of its electron was found, and a hydrogen-like model with a calculated band mass of 0.26 free-electron masses binds it by under 0.01 eV. No negative state was found to be stable in the gap.", "Counting from the valence-band top, the study from r²SCAN+rVV10's energies, in HSE06's gap of 1.4 eV, has (+3/+2) at 0.34 eV; (+2/+1) at 0.71 eV; (+1/0) at 1.31 eV. That puts (+3/+2) 1.03 eV, (+2/+1) 0.66 eV and (+1/0) 0.06 eV below HSE06's conduction-band bottom.", "At a charge of +3, its 8 nearest Ca (at first 3.20 to 3.77 Å away) move by 0.3 to 0.7 Å outwards. At a charge of +2, with one unpaired electron and 39% of the atoms' spin on three Ca and two As, its 8 nearest Ca (at first 3.20 to 3.77 Å away) move by up to 0.4 Å outwards. At a charge of +1, its 8 nearest Ca (at first 3.20 to 3.77 Å away) move by up to 0.3 Å outwards and 0.1 Å inwards.", "No search was made for a distortion that traps its electron on the host's atoms, and one so light is taken to stay free."]}, "run_times": {"this_property": ["Our DFT code, r²SCAN DFPT permittivity and Born charges with their ground state (20 atoms, 36 k-points, further k-points of its own for the field's response): 3.0 min on 16 vCPUs (AMD EPYC).", "Our DFT code, RPA@r²SCAN dielectric matrix at one q-point with its ground state (20 atoms, 1 k-point, 2,638 empty bands, 100 eV screening cutoff): 97 s on 16 vCPUs (Intel Xeon).", "Our DFT code, DD-RSH-CAM single point (20 atoms, 24 k-points): 5.5 min on 32 vCPUs (Intel Xeon).", "Our DFT code, r²SCAN single point (20 atoms, 18 k-points): 19 s on 4 vCPUs (AMD EPYC).", "Our DFT code, r²SCAN single point (20 atoms, 72 k-points): 20 s on 16 vCPUs (AMD EPYC).", "Our DFT code, r²SCAN single point with band energies (20 atoms, 18 k-points, bands at 53 k-points): 23 s on 16 vCPUs (AMD EPYC).", "Our DFT code, r²SCAN single point with band energies (20 atoms, 18 k-points, bands at 5 k-points): 26 s on 4 vCPUs (AMD EPYC).", "Our DFT code, HSE06 single point (20 atoms, 24 k-points): 3.4 min on 32 vCPUs (Intel Xeon).", "Our DFT code, r²SCAN single point with band energies (20 atoms, 36 k-points, bands at 4 k-points): 7 s on 16 vCPUs (AMD EPYC).", "Our DFT code, r²SCAN DFPT Γ-point phonons, permittivity and Born charges with their ground state (20 atoms, 36 k-points, further k-points of its own for the field's response): 4.8 min on 16 vCPUs (Intel Xeon).", "pydefect, finite-size charge corrections, 15 runs: 2 s each on 4 vCPUs (AMD EPYC), summing to 30 s.", "Its runs, timed or not, include those on the perfect crystal, and the semilocal search for the defect's structures."]}}